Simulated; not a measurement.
{"formula": "CaV2O4", "space_group": "P1", "property": "band gap and magnetic moments under pressure", "method": {"name": "r²SCAN+U (U = 1 eV on V), from cells of slightly less and more volume with the shape and atoms relaxed, at 0 K", "program": "dft", "known_error": "In our tests of r²SCAN on nine mostly stiff crystals without moments, the gap's dE/d ln V was on average 1.0 eV from the measured one and its dE/dP 7 meV per GPa, though a soft crystal's error per GPa can be many times that, and those tests say nothing of a magnet's slopes."}, "notes": ["The remaining notes are on the crystal's structure and ground state.", "In our tests on oxides, the gap in r²SCAN with a U missed measured ones by 0.5 eV on average, and was about as often too wide as too narrow.", "r²SCAN+U can choose the wrong magnetic order, or give one to a crystal that really has none.", "With a U, an order of the d orbitals can distort a crystal far more than it really does."], "caution": "Some of these results are doubtful; see the notes after them.", "structure": {"cell": {"a": 6.159, "b": 6.165, "c": 15.444, "alpha": 89.7, "beta": 89.63, "gamma": 60.13}, "sites": [["Ca", "1a", 0, 0, 0], ["Ca", "1a", 0.0004, 0.9998, 0.372], ["Ca", "1a", 0.3346, 0.3338, 0.4211], ["Ca", "1a", 0.6653, 0.6649, 0.7128], ["Ca", "1a", 0.6694, 0.6696, 0.0881], ["Ca", "1a", 0.9986, 0.9992, 0.7532], ["V", "1a", 0.1705, 0.1747, 0.2072], ["V", "1a", 0.1764, 0.6583, 0.2068], ["V", "1a", 0.3249, 0.8362, 0.5419], ["V", "1a", 0.3329, 0.3322, 0.6635], ["V", "1a", 0.335, 0.3338, 0.041], ["V", "1a", 0.4972, 0.4974, 0.8791], ["V", "1a", 0.4979, 0.9939, 0.8792], ["V", "1a", 0.6592, 0.1724, 0.2066], ["V", "1a", 0.6681, 0.667, 0.3307], ["V", "1a", 0.8346, 0.834, 0.5422], ["V", "1a", 0.8374, 0.3238, 0.542], ["V", "1a", 0.9936, 0.4992, 0.8793], ["O", "1a", 0.0014, 0.0009, 0.1474], ["O", "1a", 0.0559, 0.4883, 0.1302], ["O", "1a", 0.1456, 0.7054, 0.476], ["O", "1a", 0.148, 0.1459, 0.4757], ["O", "1a", 0.188, 0.6115, 0.9561], ["O", "1a", 0.1894, 0.1921, 0.9512], ["O", "1a", 0.3315, 0.3312, 0.7883], ["O", "1a", 0.3345, 0.3336, 0.2746], ["O", "1a", 0.3379, 0.8242, 0.279], ["O", "1a", 0.3621, 0.8128, 0.8162], ["O", "1a", 0.4614, 0.0564, 0.1296], ["O", "1a", 0.4915, 0.4634, 0.1321], ["O", "1a", 0.502, 0.9914, 0.615], ["O", "1a", 0.5042, 0.5036, 0.6134], ["O", "1a", 0.6111, 0.1863, 0.9561], ["O", "1a", 0.6616, 0.6629, 0.9485], ["O", "1a", 0.6665, 0.6644, 0.4573], ["O", "1a", 0.7061, 0.145, 0.4762], ["O", "1a", 0.8132, 0.3626, 0.8162], ["O", "1a", 0.8157, 0.8163, 0.8159], ["O", "1a", 0.8246, 0.841, 0.2793], ["O", "1a", 0.8428, 0.3366, 0.2793], ["O", "1a", 0.9922, 0.5014, 0.6149], ["O", "1a", 0.9978, 0.9973, 0.6115]], "relaxed_in": "r²SCAN+U (U = 1 eV on V)", "starting_structure": "a calculated one from the Materials Project"}, "values": {"gap_slope_with_pressure_meV_per_GPa": -15.0, "gap_slope_with_log_volume_eV": 2.29, "least_direct_gap_slope_with_log_volume_eV": 2.31, "log_moment_slope_with_log_volume": 0.22, "hydrostatic_bulk_modulus_GPa": 153}, "ground_state": {"method": "r²SCAN+U", "program": "dft", "energy_above_hull_meV_per_atom": 107, "band_gap_eV": 0.75, "magnetic_order": "antiferromagnetic", "kind_of_order_is_decided_in_this_method": false}, "notes_on_the_results": {"notes": ["With 2% less and more volume (steps of 0.02 in ln V), and the shape and atoms relaxed, in the same magnetic order, the pressure changes by +3.19 and −2.93 GPa, which is a bulk modulus of 153 GPa. Each 1% of volume changes a by 0.38%, b by 0.37% and c by 0.28%, and the angles too.", "The r²SCAN+U gap changes by −44 meV when squeezed and by +48 meV when stretched, so dE/d ln V is 2.29 eV and dE/dP is −15.0 meV per GPa.", "The least direct gap changes by −44 meV when squeezed and by +48 meV when stretched, so its dE/d ln V is 2.31 eV and its dE/dP is −15.1 meV per GPa.", "The integral of the spin density's size, which is 0.59 μB per atom, changes by −0.44% when squeezed and by +0.43% when stretched, so d ln m/d ln V is 0.22.", "Its elastic constants didn't settle whether the structure is mechanically stable, and these results are for it with its symmetry kept.", "The remaining notes are on the crystal's structure and ground state.", "The crystal's relaxation began in space group P3m1 with 42 atoms in the primitive cell, and didn't keep that symmetry.", "The crystal lies 107 meV per atom above another structure of this formula, one from the Materials Project in space group P2_1/c.", "The magnetic order is undecided, since the lowest states are too close to rank with confidence."]}, "run_times": {"this_property": ["r²SCAN+U relaxation in a fixed cell, 11 runs (84 atoms, 36 k-points, spin-polarised): from 4.2 min (1 step) to 59 min (6 steps) on 16 vCPUs, summing to 6.7 h.", "r²SCAN+U single point with band energies, 3 runs (84 atoms, 36 k-points, spin-polarised): from 6.0 min to 11 min (both of those: bands at 35 k-points) on 16 vCPUs (Intel Xeon), summing to 24 min.", "Together these used 113 vCPU-hours."]}}